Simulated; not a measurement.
{"formula": "Ti3SnO8", "space_group": "P2", "property": "lattice thermal conductivity", "of": {"temperature_K": 600}, "method": {"name": "the phonons' Boltzmann equation with three-phonon, four-phonon and isotope scattering, and wave-like tunnelling between branches, on forces from r²SCAN", "program": "The DFT code, phono3py 4.13 and FourPhonon 1.3, with our own scripts for the force constants", "known_error": "In our test of r²SCAN near 300 K on 7 crystals with such strongly damped phonons, it was typically a factor of 1.4 from the measured value, and mostly too low."}, "notes": ["The crystal is taken as perfectly ordered, and any mixing of its elements on one kind of site, as in a solid solution, would usually lower the conductivity, and greatly if their masses differ widely.", "The conductivity is a mean over directions, for the perfect lattice as it is at 0 K, whether or not that survives to this temperature.", "The force constants were fitted to the forces in 142 randomly displaced supercells, with Born charges found by perturbation theory with r²SCAN.", "The strongest bonds set the cubic forces' share, which says little of a loosely held atom.", "The carriers' medians are weighted by the heat that each mode carries, and that of the free path needn't be the product of the other two. These medians follow whichever modes still carry the heat, so more scattering can raise them.", "Branches are counted from the lowest at each wavevector.", "The phonons' mesh has 729 wavevectors, and a listed mode's share of the heat is that of all its equivalent wavevectors together. The modes nearest Γ also stand for the longer waves that the mesh misses, so their shares, and those of the lowest frequencies, depend on the mesh.", "Tunnelling between branches is in the conductivity, and is left out of the shares of the heat and of the medians. Tunnelling isn't calculated again for any figure in grains, with one isotope or without four-phonon scattering.", "The grains' walls are taken to scatter every phonon.", "Wavevectors q are in the reciprocal axes of the conventional cell.", "The values leave out spin–orbit coupling.", "The remaining notes are on the crystal's structure and ground state.", "The gap in r²SCAN is typically 20 to 30% too narrow, by our tests."], "caution": "Some of these results are doubtful; see the notes after them.", "values": {"conductivity_W_per_m_K": 4.1, "conductivity_by_axis_W_per_m_K": {"a": 4.3, "b": 3.0, "c": 5.0}, "isotopically_pure_conductivity_W_per_m_K": 4.1, "conductivity_in_100_nm_grains_W_per_m_K": 3.4, "lattice_thermal_diffusivity_mm2_per_s": 1.2, "isochoric_heat_capacity_MJ_per_m3_K": 3.57, "heat_carriers": {"median_free_path_nm": 16, "median_speed_km_per_s": 3.8, "median_lifetime_ps": 3.4, "percent_of_heat_capacity_that_carries_half_the_heat": 0.57}, "frequency_below_which_heat_is_carried_cm-1": {"50%": 83, "90%": 264}, "percent_of_heat_by_frequency_cm-1": {"0 to 50": 23, "50 to 100": 38, "100 to 150": 17, "150 to 200": 7, "200 to 250": 5, "250 to 300": 3, "300 to 350": 2, "350 to 400": 1, "over 400": 4}, "percent_of_heat_by_branch": {"1": 27, "2": 25, "3": 24, "4": 3, "5": 3, "6": 2, "7 to 36": 15}, "modes_that_carry_the_most_heat": [{"branch": 3, "at": "q = (1/9, 0, 0)", "equivalent_wavevectors": 2, "frequency_cm-1": 64, "speed_km_per_s": 7.6, "lifetime_ps": 11, "percent_of_heat": 3.7}, {"branch": 3, "at": "q = (0, 1/9, 0)", "equivalent_wavevectors": 2, "frequency_cm-1": 52, "speed_km_per_s": 7.7, "lifetime_ps": 12, "percent_of_heat": 3.1}, {"branch": 1, "at": "q = (1/9, 1/9, 0)", "equivalent_wavevectors": 4, "frequency_cm-1": 37, "speed_km_per_s": 3.6, "lifetime_ps": 26, "percent_of_heat": 3.1}, {"branch": 3, "at": "q = (0, 0, 1/9)", "equivalent_wavevectors": 2, "frequency_cm-1": 63, "speed_km_per_s": 8.2, "lifetime_ps": 8.6, "percent_of_heat": 3.0}, {"branch": 3, "at": "q = (0, 1/9, 1/9)", "equivalent_wavevectors": 4, "frequency_cm-1": 79, "speed_km_per_s": 7.5, "lifetime_ps": 4.4, "percent_of_heat": 2.1}, {"branch": 1, "at": "q = (0, 0, 1/9)", "equivalent_wavevectors": 2, "frequency_cm-1": 31, "speed_km_per_s": 4.2, "lifetime_ps": 23, "percent_of_heat": 2.1}, {"branch": 2, "at": "q = (0, 0, 1/9)", "equivalent_wavevectors": 2, "frequency_cm-1": 36, "speed_km_per_s": 4.8, "lifetime_ps": 17, "percent_of_heat": 2.0}, {"branch": 2, "at": "q = (1/9, 0, 0)", "equivalent_wavevectors": 2, "frequency_cm-1": 37, "speed_km_per_s": 4.5, "lifetime_ps": 14, "percent_of_heat": 1.6}], "heat_capacity_weighted_anharmonic_linewidth_percent_of_frequency": 5.0, "cubic_forces_at_classical_thermal_displacements_percent_of_harmonic": 20, "four_phonon_percent_of_heat_carrying_phonons_scattering": 9, "tunnelling_percent_of_conductivity": 24}, "structure": {"cell": {"a": 4.599, "b": 5.589, "c": 4.97, "beta": 90.49}, "sites": [["Ti", "1a", 0, 0, 0], ["Ti", "1b", 0, 0.658, 0.5], ["Ti", "1c", 0.5, 0.5131, 0], ["Sn", "1d", 0.5, 0.1578, 0.5], ["O", "2e", 0.2188, 0.9296, 0.6772], ["O", "2e", 0.2324, 0.7054, 0.175], ["O", "2e", 0.2651, 0.2091, 0.155], ["O", "2e", 0.2694, 0.4453, 0.6739]], "relaxed_in": "r²SCAN", "starting_structure": "a calculated one from the Alexandria database"}, "ground_state": {"method": "r²SCAN", "program": "dft", "energy_above_hull_meV_per_atom": 23, "magnetic_order": "none"}, "notes_on_the_results": {"notes": ["The conductivity would be 7% higher without four-phonon scattering, and unchanged in the relaxation-time approximation.", "Our own correction for the longest sound waves, which phono3py's mesh samples poorly, gives 12% of the conductivity.", "At 600 K its phonons are strongly damped. Heat then also shifts their frequencies, which is left out, and can change the value by a third or more.", "A separate calculation of its harmonic spectrum, by frozen waves, found no imaginary mode at its own wavevectors."]}, "run_times": {"this_property": ["Drawing of randomly displaced supercells: 2 s on 4 vCPUs (AMD EPYC).", "r²SCAN single point, 44 runs: from 7 s (60 atoms, 2×2×2 k-mesh) to 13 s (60 atoms, 12 k-points) on 16 vCPUs (AMD EPYC), summing to 7.4 min.", "r²SCAN single point, 102 runs: from 6 s (36 atoms, 2×2×2 k-mesh) to 35 s (60 atoms, 6 k-points) on 4 vCPUs, summing to 28 min.", "r²SCAN DFPT permittivity and Born charges with their ground state (12 atoms, 72 k-points, further k-points of its own for the field's response): 10 s on 16 vCPUs (AMD EPYC).", "phono3py and FourPhonon, phonon Boltzmann transport with three-phonon scattering and randomly sampled four-phonon processes, after a fit of force constants to given forces (12 atoms, 729 three-phonon q-points): 9.1 min on 16 vCPUs (AMD EPYC).", "Together these used 6.3 vCPU-hours."]}}